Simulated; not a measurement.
{"formula": "SrCa2Pd9", "space_group": "R-3m", "property": "plasma frequency and Fermi velocity", "method": {"name": "r²SCAN", "program": "The DFT code and BoltzTraP2 26.3.1", "known_error": "In our tests on 28 metals, its plasma frequencies missed the measured ones by 13% in the median and were mostly too high, most of all in the magnets Fe and FeSn, at 1.7 and 2.6 times the measured."}, "notes": ["BoltzTraP2 interpolated the bands from 5538 irreducible k-points. The sums over the Fermi surface are at 300 K, without spin–orbit coupling. The plasma frequency is Drude's, unscreened. All electrons are taken to have one mean free path λ, which isn't calculated. Correlations that make electrons heavier are left out."], "structure": {"cell": {"a": 5.391, "c": 26.602}, "sites": [["Sr", "3a", 0, 0, 0], ["Ca", "6c", 0, 0, 0.1406], ["Pd", "3b", 0, 0, 0.5], ["Pd", "6c", 0, 0, 0.3327], ["Pd", "18h", 0.1655, 0.8345, 0.2483]], "relaxed_in": "r²SCAN", "starting_structure": "a calculated one from the Open Quantum Materials Database"}, "values": {"plasma_frequency_eV": 3.02, "rms_fermi_velocity_1e5_m_per_s": 2.81, "resistivity_times_mean_free_path_1e-16_ohm_m2": 18.2, "lowest_plasma_frequency_eV": 2.36, "highest_plasma_frequency_eV": 3.3, "resistivity_times_mean_free_path_along_best_axis_1e-16_ohm_m2": 15.1, "resistivity_times_mean_free_path_along_worst_axis_1e-16_ohm_m2": 30.9}, "ground_state": {"method": "r²SCAN", "program": "dft", "energy_above_hull_meV_per_atom": 0, "magnetic_order": "none"}, "notes_on_the_results": {"notes": ["The plasma frequency is 3.30 eV in the ab plane and 2.36 along c, with a root mean square of 3.02. On their own k-mesh, these sums have 0.82 states per eV and atom at the Fermi level.", "The resistivity times λ is 15.1 × 10⁻¹⁶ Ω m² in the ab plane and 30.9 along c, with a harmonic mean of 18.2."]}, "run_times": {"this_property": ["r²SCAN single point with band energies (12 atoms, 242 k-points, bands at 48 k-points): 24 s on 4 vCPUs (AMD EPYC).", "r²SCAN single point with band energies, 18 runs (12 atoms, 242 k-points): from 12 s (bands at 98 k-points) to 65 s (bands at 792 k-points) on 16 vCPUs, summing to 13 min.", "BoltzTraP2, band interpolation and Boltzmann transport, 5 runs (12 atoms, 7 bands): from 4 s (48 irreducible k-points) to 24 s (1,794 irreducible k-points) on 4 vCPUs (AMD EPYC), summing to 47 s.", "BoltzTraP2, band interpolation and Boltzmann transport (12 atoms, 7 bands, 5,538 irreducible k-points): 2.0 min on 32 vCPUs (AMD EPYC).", "Together these used 4.5 vCPU-hours."]}}